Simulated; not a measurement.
{"formula": "CaMg5As4", "space_group": "P-3m1", "property": "effective masses", "method": {"name": "r²SCAN without spin–orbit coupling or phonons, as the bare bands' conductivity masses, averaged over each edge's carriers at 300 K", "program": "The DFT code and BoltzTraP2 26.3.1", "known_error": "In our tests against HSE06 with spin–orbit coupling, r²SCAN's mean masses were 8% off for the electrons of 12 semiconductors and 13% off for the holes of nine, which were mostly too light."}, "notes": ["A carrier's mass is the harmonic mean over directions.", "The distance to the next band is the least at one k-point, among the states within 0.1 eV of the edge.", "Coordinates of k are in the reciprocal axes of the conventional cell.", "The remaining notes are on the crystal's structure and ground state.", "The gap in r²SCAN is typically 20 to 30% too narrow, by our tests."], "structure": {"cell": {"a": 4.304, "c": 13.853}, "sites": [["Ca", "1a", 0, 0, 0], ["Mg", "1b", 0, 0, 0.5], ["Mg", "2d", "1/3", "2/3", 0.1895], ["Mg", "2d", "1/3", "2/3", 0.6726], ["As", "2d", "1/3", "2/3", 0.3873], ["As", "2d", "1/3", "2/3", 0.8703]], "relaxed_in": "r²SCAN", "starting_structure": "a calculated one, made by putting other elements into a structure from the Materials Project or the Crystallography Open Database and relaxing it with the learned potential PET-OMat"}, "values": {"electron_mass_mₑ": 0.42, "electron_masses_by_direction_mₑ": {"in the ab plane": 0.3, "along c": 2.0}, "electron_density_of_states_mass_mₑ": 1.7, "effective_density_of_conduction_states_at_300_K_per_cm3": 5.7e+19, "conduction_bottom_at": "near k = (0, 0.49, 0.16)", "distance_to_the_next_conduction_band_eV": 0.16, "hole_mass_mₑ": 0.36, "hole_masses_by_direction_mₑ": {"in the ab plane": 1.2, "along c": 0.15}, "hole_density_of_states_mass_mₑ": 0.55, "effective_density_of_valence_states_at_300_K_per_cm3": 1e+19, "valence_top_at": "Γ", "distance_to_the_next_valence_band_eV": 0.23}, "ground_state": {"method": "r²SCAN", "program": "dft", "energy_above_hull_meV_per_atom": 17, "magnetic_order": "none"}, "run_times": {"this_property": ["r²SCAN single point with band energies, 2 runs (10 atoms, 54 k-points): 6 s (bands at 1 k-point) and 10 s (bands at 36 k-points) on 4 vCPUs (AMD EPYC).", "r²SCAN single point with band energies, 5 runs (10 atoms, 54 k-points): from 7 s (bands at 251 k-points) to 13 s (bands at 250 k-points) on 16 vCPUs (AMD EPYC), summing to 55 s.", "BoltzTraP2, band interpolation and Boltzmann transport (10 atoms, 5 bands, 646 irreducible k-points): 27 s on 4 vCPUs (Intel Xeon).", "Together these used 18 vCPU-minutes."]}}